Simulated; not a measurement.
{"formula": "C4H16N2O8S2Zn", "space_group": "C2/m", "property": "effective masses", "method": {"name": "r²SCAN+rVV10 without spin–orbit coupling or phonons, as the bare bands' conductivity masses, averaged over each edge's carriers at 300 K", "program": "The DFT code and BoltzTraP2 26.3.1", "known_error": "We have no test on bands as narrow as its holes', whose masses depend strongly on the functional, and whose real carriers often hop as small polarons, while in our tests the electrons' masses of 12 semiconductors were 8% off HSE06's."}, "notes": ["A carrier's mass is the harmonic mean over directions.", "The distance to the next band is the least at one k-point, among the states within 0.1 eV of the edge.", "A density-of-states mass gives the effective density of states at 300 K, and can lie under the conductivity mass where a band isn't parabolic.", "Values are capped at 50 mₑ. A heavier mass is only rough, and the interpolation's noise can make it far too light.", "Coordinates of k are in the reciprocal axes of the conventional cell.", "The remaining notes are on the crystal's structure and ground state.", "The gap in r²SCAN+rVV10 is typically 20 to 30% too narrow, by our tests."], "caution": "Some of these results are doubtful; see the notes after them.", "values": {"electron_mass_mₑ": 0.73, "electron_masses_by_direction_mₑ": {"along b": 0.57, "at 3° from the normal to the bc plane": 0.79, "at 3° from c": 0.9}, "electron_density_of_states_mass_mₑ": 0.73, "effective_density_of_conduction_states_at_300_K_per_cm3": 1.6e+19, "conduction_bottom_at": "Γ", "distance_to_the_next_conduction_band_eV": 1.43, "hole_mass_mₑ": 31, "hole_masses_by_direction_mₑ": {"along b": 19, "along a": 32, "normal to the ab plane": "over 50"}, "hole_density_of_states_mass_mₑ": 17, "effective_density_of_valence_states_at_300_K_per_cm3": 1.7e+21, "valence_top_at": "near k = (0, 0.34, 0.5)", "distance_to_the_next_valence_band_eV": 0.0}, "structure": {"cell": {"a": 17.098, "b": 9.171, "c": 8.833, "beta": 119.75}, "sites": [["N", "4i", 0.1521, 0, 0.4296], ["N", "4i", 0.3242, 0, 0.0903], ["H", "4i", 0.1037, 0, 0.3005], ["H", "4i", 0.2141, 0, 0.437], ["H", "4i", 0.26, 0, -0.0183], ["H", "4i", 0.3714, 0, 0.0509], ["H", "8j", 0.0847, 0.1351, 0.52], ["H", "8j", 0.0995, 0.3692, 0.6905], ["H", "8j", 0.1494, 0.2283, 0.4418], ["H", "8j", 0.1692, 0.2714, 0.885], ["H", "8j", 0.2044, 0.1362, 0.6472], ["H", "8j", 0.2189, 0.3649, 0.7752], ["Zn", "4g", 0, 0.2562, 0], ["C", "8j", 0.1471, 0.1352, 0.5156], ["C", "8j", 0.1653, 0.3661, 0.8076], ["O", "4i", 0.1357, 0, 0.1051], ["O", "4i", 0.1439, 0, 0.8377], ["O", "4i", 0.3343, 0, 0.5733], ["O", "4i", 0.4947, 0, 0.783], ["O", "8j", 0.0245, 0.1315, 0.8481], ["O", "8j", 0.1091, 0.3677, 0.1544], ["S", "4i", 0.0852, 0, 0.9147], ["S", "4i", 0.4035, 0, 0.757]], "relaxed_in": "r²SCAN+rVV10", "starting_structure": "a measured one from the Crystallography Open Database"}, "ground_state": {"method": "r²SCAN+rVV10", "program": "dft", "energy_above_hull_meV_per_atom": 139, "magnetic_order": "none"}, "notes_on_the_results": {"notes": ["Holes, whose edge lies at a point near k = (0, 0.34, 0.5): 19.1 mₑ along b, 31.9 along a and 80 normal to the ab plane, with a harmonic mean of 31.2. Their density-of-states mass, with all bands and valleys, is 16.6 mₑ. At the edge's own wavevector, the next band lies 0.09 eV lower. Among the states within 0.1 eV of the edge, that vertical distance falls to zero.", "HSE06 puts the valence top at zone-boundary point k = (0, 0, 0.5), so the holes' masses may differ from these.", "The remaining notes are on the crystal's structure and ground state.", "Its volume ends 6% smaller than in the measured structure from which it began. The calculation leaves out thermal and zero-point expansion."]}, "run_times": {"this_property": ["r²SCAN+rVV10 single point with band energies, 6 runs (66 atoms, 16 k-points): from 11 s (bands at 1 k-point) to 2.0 min (bands at 148 k-points) on 16 vCPUs, summing to 5.5 min.", "BoltzTraP2, band interpolation and Boltzmann transport (66 atoms, 13 bands, 273 irreducible k-points): 6 s on 4 vCPUs (AMD EPYC).", "Together these used 89 vCPU-minutes."]}}